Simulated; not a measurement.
{"series": "added X (13.7 per nm², or 3/4 for each (1×1) cell of the unreconstructed face), on bare Cu(111)", "what_changes": "the halogen X", "about": "These values are gathered from the members' own records, and the series may have further members that aren't given here. A pair of members is compared in the methods that have both. The methods disagree on it if two put it in opposite orders, each by more than any stated margin, and it's otherwise too close to tell if one is within that margin. Signs are counted likewise. A percentage is null where the mean size is within the margin. Agreement between methods doesn't show that they're right.", "quantities": [{"quantity": "the mean energy of 1/2 X₂(g) → X(surface), in eV", "methods_and_checks": ["r²SCAN+rVV10, on the lowest structures that a search on learned potentials and DFT's relaxations found. A mean or a change counts from the starting surface. RPBE and rev-vdW-DF2 are single points on the r²SCAN+rVV10 structures and lattice, and of those only rev-vdW-DF2 has dispersion. The cell keeps the untreated lattice, so a modified layer can be strained. Energies have no zero-point, thermal or spin–orbit terms, and none is a barrier. Against measurements, r²SCAN+rVV10 overbound atoms on metals by a mean 12% of their bonds (28% for halogens), where RPBE erred by 5%, and its shifts of levels were off by 38%. Both missed our marks."], "members": [{"member": "F", "note": "Back bonds broken in the cell: 15. Added atoms that lie beneath a neighbour: 1. Atoms other than H, N, O, S and halogens that lie over 1.2 Å from the starting places that they best match: 2 Cu (up to 2.2 Å; 2 lifted by over 1.5 Å, and at most 2.1).", "r²SCAN+rVV10": -2.97, "RPBE": -2.28, "rev-vdW-DF2": -2.6}, {"member": "Cl", "note": "Back bonds broken in the cell: 23. Added atoms that lie beneath a neighbour: 4. Atoms other than H, N, O, S and halogens that lie over 1.2 Å from the starting places that they best match: 3 Cu (up to 6.0 Å; 3 lifted by over 1.5 Å, and at most 4.5).", "r²SCAN+rVV10": -1.63, "RPBE": -1.03, "rev-vdW-DF2": -1.4}, {"member": "Br", "note": "Back bonds broken in the cell: 23. Added atoms that lie beneath a neighbour: 2. Atoms other than H, N, O, S and halogens that lie over 1.2 Å from the starting places that they best match: 3 Cu (up to 5.8 Å; 3 lifted by over 1.5 Å, and at most 5.0).", "r²SCAN+rVV10": -1.37, "RPBE": -0.81, "rev-vdW-DF2": -1.15}, {"member": "I", "note": "Back bonds broken in the cell: 23. Added atoms that lie beneath a neighbour: 2. Atoms other than H, N, O, S and halogens that lie over 1.2 Å from the starting places that they best match: 3 Cu (up to 6.4 Å; 3 lifted by over 1.5 Å, and at most 5.6). Its own record lists a doubt.", "r²SCAN+rVV10": -1.11, "RPBE": -0.5, "rev-vdW-DF2": -0.95}], "agreement": {"margin": 0.03, "all methods": {"on_each_member's_sign": {"agree": 4, "disagree": 0}, "on_each_pair's_order": {"agree": 6, "disagree": 0}}, "RPBE against r²SCAN+rVV10": {"on_each_member's_sign": {"agree": 4, "disagree": 0}, "on_each_pair's_order": {"agree": 6, "disagree": 0}, "mean_difference": 0.615, "mean_absolute_difference_as_percent_of_the_mean_size": 34.7, "mean_absolute_difference_in_changes_between_members_as_percent_of_their_mean_size": 6.8}, "rev-vdW-DF2 against r²SCAN+rVV10": {"on_each_member's_sign": {"agree": 4, "disagree": 0}, "on_each_pair's_order": {"agree": 6, "disagree": 0}, "mean_difference": 0.245, "mean_absolute_difference_as_percent_of_the_mean_size": 13.8, "mean_absolute_difference_in_changes_between_members_as_percent_of_their_mean_size": 11.0}}}, {"quantity": "the change of the work function, in eV", "methods_and_checks": ["r²SCAN+rVV10, on the lowest structures that a search on learned potentials and DFT's relaxations found. A mean or a change counts from the starting surface. RPBE and rev-vdW-DF2 are single points on the r²SCAN+rVV10 structures and lattice, and of those only rev-vdW-DF2 has dispersion. The cell keeps the untreated lattice, so a modified layer can be strained. Energies have no zero-point, thermal or spin–orbit terms, and none is a barrier. Against measurements, r²SCAN+rVV10 overbound atoms on metals by a mean 12% of their bonds (28% for halogens), where RPBE erred by 5%, and its shifts of levels were off by 38%. Both missed our marks. A rebuilt layer's shift of levels depends on the structure that its search ended in, which all the methods share. In 76 such layers a second search moved it by a mean 22% (0.24 eV) in r²SCAN+rVV10, and by up to 2 eV, with a change of sign. It moved 78 plain overlayers' shifts by a mean 4%, and seven of those by 0.05 to 0.5 eV."], "members": [{"member": "F", "r²SCAN+rVV10": 1.14, "RPBE": 1.35, "rev-vdW-DF2": 1.44}, {"member": "Cl", "r²SCAN+rVV10": 1.14, "RPBE": 1.18, "rev-vdW-DF2": 1.12}, {"member": "Br", "r²SCAN+rVV10": 1.14, "RPBE": 1.2, "rev-vdW-DF2": 1.11}, {"member": "I", "note": "Its own record lists a doubt.", "r²SCAN+rVV10": 0.92, "RPBE": 0.91, "rev-vdW-DF2": 0.79}], "agreement": {"margin": 0.03, "all methods": {"on_each_member's_sign": {"agree": 4, "disagree": 0}, "on_each_pair's_order": {"agree": 3, "disagree": 0, "too_close_to_tell": 3}}, "RPBE against r²SCAN+rVV10": {"on_each_member's_sign": {"agree": 4, "disagree": 0}, "on_each_pair's_order": {"agree": 3, "disagree": 0, "too_close_to_tell": 3}, "mean_difference": 0.075, "mean_absolute_difference_as_percent_of_the_mean_size": 7.4, "mean_absolute_difference_in_changes_between_members_as_percent_of_their_mean_size": 103.0}, "rev-vdW-DF2 against r²SCAN+rVV10": {"on_each_member's_sign": {"agree": 4, "disagree": 0}, "on_each_pair's_order": {"agree": 3, "disagree": 0, "too_close_to_tell": 3}, "mean_difference": 0.03, "mean_absolute_difference_as_percent_of_the_mean_size": 11.1, "mean_absolute_difference_in_changes_between_members_as_percent_of_their_mean_size": 197.0}}}, {"quantity": "the energy to take off Cu(g), in eV", "methods_and_checks": ["r²SCAN+rVV10. Each value is one local removal from the lowest structure that a search found, with ligands from within 5 Å. What stays behind was only relaxed, so a value is an upper bound, and can jump by several eV between members with the atom that was within reach and how well its hole heals. All the methods share those structures, so their agreement doesn't make such a jump a trend in etching. None has been checked against a measurement. RPBE and rev-vdW-DF2 are single points on the r²SCAN+rVV10 structures and lattice, and of those only rev-vdW-DF2 has dispersion. The cell keeps the untreated lattice, so a modified layer can be strained. Energies have no zero-point, thermal or spin–orbit terms, and none is a barrier."], "members": [{"member": "F", "note": "Bonds cut: 7 Cu–Cu and 4 Cu–F.", "r²SCAN+rVV10": 4.48, "RPBE": 2.98, "rev-vdW-DF2": 3.83}, {"member": "Cl", "note": "Bonds cut: 1 Cu–Cu and 4 Cu–Cl.", "r²SCAN+rVV10": 4.97, "RPBE": 4.11, "rev-vdW-DF2": 4.54}, {"member": "I", "note": "Bonds cut: 1 Cu–Cu and 3 Cu–I. Its own record lists a doubt.", "r²SCAN+rVV10": 4.63, "RPBE": 3.58, "rev-vdW-DF2": 3.94}], "agreement": {"margin": 0.03, "all methods": {"on_each_member's_sign": {"agree": 3, "disagree": 0}, "on_each_pair's_order": {"agree": 3, "disagree": 0}}, "RPBE against r²SCAN+rVV10": {"on_each_member's_sign": {"agree": 3, "disagree": 0}, "on_each_pair's_order": {"agree": 3, "disagree": 0}, "mean_difference": -1.14, "mean_absolute_difference_as_percent_of_the_mean_size": 24.2, "mean_absolute_difference_in_changes_between_members_as_percent_of_their_mean_size": 130.6}, "rev-vdW-DF2 against r²SCAN+rVV10": {"on_each_member's_sign": {"agree": 3, "disagree": 0}, "on_each_pair's_order": {"agree": 3, "disagree": 0}, "mean_difference": -0.59, "mean_absolute_difference_as_percent_of_the_mean_size": 12.6, "mean_absolute_difference_in_changes_between_members_as_percent_of_their_mean_size": 53.1}}}, {"quantity": "the energy to take off CuX(g), in eV", "methods_and_checks": ["r²SCAN+rVV10. Each value is one local removal from the lowest structure that a search found, with ligands from within 5 Å. What stays behind was only relaxed, so a value is an upper bound, and can jump by several eV between members with the atom that was within reach and how well its hole heals. All the methods share those structures, so their agreement doesn't make such a jump a trend in etching. None has been checked against a measurement. RPBE and rev-vdW-DF2 are single points on the r²SCAN+rVV10 structures and lattice, and of those only rev-vdW-DF2 has dispersion. The cell keeps the untreated lattice, so a modified layer can be strained. Energies have no zero-point, thermal or spin–orbit terms, and none is a barrier."], "members": [{"member": "F", "note": "Bonds cut: 9 Cu–Cu and 2 Cu–F. It had 1 of its 1 ligand already.", "r²SCAN+rVV10": 4.03, "RPBE": 2.1, "rev-vdW-DF2": 3.13}, {"member": "Cl", "note": "Bonds cut: 1 Cu–Cu and 2 Cu–Cl. It had 1 of its 1 ligand already.", "r²SCAN+rVV10": 3.09, "RPBE": 2.12, "rev-vdW-DF2": 2.74}, {"member": "Br", "note": "Bonds cut: 1 Cu–Cu and 3 Cu–Br. It had 1 of its 1 ligand already.", "r²SCAN+rVV10": 3.23, "RPBE": 2.05, "rev-vdW-DF2": 2.77}, {"member": "I", "note": "Bonds cut: 1 Cu–Cu and 3 Cu–I. It had 1 of its 1 ligand already. Its own record lists a doubt.", "r²SCAN+rVV10": 3.44, "RPBE": 2.29, "rev-vdW-DF2": 3.02}], "agreement": {"margin": 0.03, "all methods": {"on_each_member's_sign": {"agree": 4, "disagree": 0}, "on_each_pair's_order": {"agree": 3, "disagree": 2, "too_close_to_tell": 1}}, "RPBE against r²SCAN+rVV10": {"on_each_member's_sign": {"agree": 4, "disagree": 0}, "on_each_pair's_order": {"agree": 3, "disagree": 2, "too_close_to_tell": 1}, "mean_difference": -1.31, "mean_absolute_difference_as_percent_of_the_mean_size": 37.9, "mean_absolute_difference_in_changes_between_members_as_percent_of_their_mean_size": 96.0}, "rev-vdW-DF2 against r²SCAN+rVV10": {"on_each_member's_sign": {"agree": 4, "disagree": 0}, "on_each_pair's_order": {"agree": 5, "disagree": 0, "too_close_to_tell": 1}, "mean_difference": -0.532, "mean_absolute_difference_as_percent_of_the_mean_size": 15.4, "mean_absolute_difference_in_changes_between_members_as_percent_of_their_mean_size": 55.8}}}, {"quantity": "the energy to take off CuX₂(g), in eV", "methods_and_checks": ["r²SCAN+rVV10. Each value is one local removal from the lowest structure that a search found, with ligands from within 5 Å. What stays behind was only relaxed, so a value is an upper bound, and can jump by several eV between members with the atom that was within reach and how well its hole heals. All the methods share those structures, so their agreement doesn't make such a jump a trend in etching. None has been checked against a measurement. RPBE and rev-vdW-DF2 are single points on the r²SCAN+rVV10 structures and lattice, and of those only rev-vdW-DF2 has dispersion. The cell keeps the untreated lattice, so a modified layer can be strained. Energies have no zero-point, thermal or spin–orbit terms, and none is a barrier."], "members": [{"member": "F", "note": "Bonds cut: 5 Cu–F. It had 2 of its 2 ligands already.", "r²SCAN+rVV10": 3.66, "RPBE": 1.84, "rev-vdW-DF2": 2.86}, {"member": "Cl", "note": "Bonds cut: 4 Cu–Cl. It had 2 of its 2 ligands already.", "r²SCAN+rVV10": 1.63, "RPBE": 0.99, "rev-vdW-DF2": 1.59}, {"member": "Br", "note": "Bonds cut: 1 Cu–Cu and 3 Cu–Br. It had 2 of its 2 ligands already.", "r²SCAN+rVV10": 2.36, "RPBE": 1.1, "rev-vdW-DF2": 1.94}, {"member": "I", "note": "Bonds cut: 1 Cu–Cu and 3 Cu–I. It had 2 of its 2 ligands already. Its own record lists a doubt.", "r²SCAN+rVV10": 2.53, "RPBE": 1.01, "rev-vdW-DF2": 2.16}], "agreement": {"margin": 0.03, "all methods": {"on_each_member's_sign": {"agree": 4, "disagree": 0}, "on_each_pair's_order": {"agree": 4, "disagree": 1, "too_close_to_tell": 1}}, "RPBE against r²SCAN+rVV10": {"on_each_member's_sign": {"agree": 4, "disagree": 0}, "on_each_pair's_order": {"agree": 4, "disagree": 1, "too_close_to_tell": 1}, "mean_difference": -1.31, "mean_absolute_difference_as_percent_of_the_mean_size": 51.5, "mean_absolute_difference_in_changes_between_members_as_percent_of_their_mean_size": 60.7}, "rev-vdW-DF2 against r²SCAN+rVV10": {"on_each_member's_sign": {"agree": 4, "disagree": 0}, "on_each_pair's_order": {"agree": 6, "disagree": 0}, "mean_difference": -0.407, "mean_absolute_difference_as_percent_of_the_mean_size": 16.0, "mean_absolute_difference_in_changes_between_members_as_percent_of_their_mean_size": 37.2}}}]}